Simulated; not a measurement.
{"material": "amorphous Ga₄₇Zn₂₇Al₁₄In₁₂ oxide", "family": "amorphous oxide semiconductors", "design": {"base": "Ga", "second": "Zn", "second_percent": 27, "third": "Al", "third_percent": 14, "fourth": "In", "fourth_percent": 12}, "nominal_atomic_percent": {"Al": 5.92, "Ga": 19.87, "In": 5.07, "O": 57.72, "Zn": 11.42}, "method": "One cell of this glass, which learned potentials quenched from the melt and DFT then relaxed. One cell's values scatter about the glass's. Springs kept the hot anions from pairing. So fast a quench leaves more disorder than a real glass has, and the composition may really crystallise or unmix. VASP then calculated the cells in r²SCAN+rVV10 at one k-point, without spin. A cell counts as relaxed if no force is over 0.15 eV/Å. A learned potential proposes how the ions follow a strain or a field, and directions in which it slides are pinned. That can leave one cell's modulus a fifth too high. The moduli are Voigt's averages, an upper bound. Neighbours are counted within 1.32 times the cation's usual distance to its three nearest anions, and their means are over the cations. The mean bond length averages each kind of bond's median. The formation energy is from the elements' crystals and molecules, whose runs had their own cutoff and k-meshes, with no correction. The electrons' responses are plain r²SCAN's. The spectrum is of independent electrons on a finer mesh, with the empty bands raised by HSE06's shift. Tauc's line is fitted where α is 30,000 to 200,000 per cm, and no gap is given where it ends well below the cells' lowest transitions. The index is at 633 nm, from ε∞ in a finite field, with that spectrum's dispersion.", "check_against_measurements": {"summary": "Against measurements on dense films and bulk glasses of oxides and oxynitrides, this method's mean error, and its root-mean-square error in a change, were: density 1% low and 5% (45 cases); Young's modulus 18% low and 21% (29 cases); index 1% high and 3% (34 cases); dielectric constant κ 3% low and 37% (76 cases); Tauc gap 13% low and 23% (31 cases, and 1 with no value). Over amorphous materials of all sorts, they were 1% high and 2% for 50 bond lengths, and 1% high and 13% for 53 coordination numbers. No formation energy or thermal conductivity was compared.", "properties": {"density": {"bar": "met", "least_change_taken_as_resolved": "12%"}, "Young's modulus": {"bar": "missed, with an error in a change of 21% (23% among films), against a bar of 11% and 64% for predicting no change", "least_change_taken_as_resolved": "26%"}, "refractive index": {"bar": "missed, with an error in a change of 4.1% among films, against a bar of 3.5% and 19% for predicting no change", "least_change_taken_as_resolved": "7%"}, "dielectric constant κ": {"bar": "missed, with an error in a change of 37% (45% among films), against a bar of 15% and 90% for predicting no change", "least_change_taken_as_resolved": "57%"}, "mean bond length": {"bar": "missed, with an error in a change of 2.7% among films, against a bar of 2% and 22% for predicting no change", "least_change_taken_as_resolved": "4%"}, "mean coordination number": {"bar": "missed, with an error in a change of 13% (15% among films), against a bar of 10% and 69% for predicting no change", "least_change_taken_as_resolved": "17%"}}}, "atoms_in_the_cell": {"Al": 6, "Ga": 19, "In": 5, "O": 56, "Zn": 11}, "density_g_per_cm3": 4.936, "youngs_modulus_gpa": 95.48, "mean_coordination": 4.293, "mean_bond_length_angstrom": 1.918, "formation_energy_ev_per_atom": -2.049, "bulk_modulus_gpa": 95.006, "shear_modulus_gpa": 35.827, "failures": [], "structure_from_the_learned_potential": {"cubic_cell_side_angstrom": 10.759, "positions_angstrom": {"Al": [[6.716, 5.898, 5.936], [6.978, 7.241, 8.722], [10.028, 9.365, 7.408], [0.312, 8.267, 4.923], [2.641, 8.131, 3.499], [4.387, 7.004, 9.526]], "Ga": [[6.728, 9.861, 2.005], [10.69, 9.137, 2.116], [2.528, 6.985, 1.003], [3.399, 0.748, 6.708], [8.682, 9.256, 10.217], [8.297, 0.792, 7.189], [3.202, 2.85, 8.847], [5.586, 8.227, 4.402], [0.847, 4.115, 10.726], [9.219, 3.464, 8.56], [0.724, 1.083, 7.881], [1.775, 5.742, 8.171], [4.342, 1.004, 0.783], [4.691, 4.216, 0.581], [5.482, 10.236, 8.599], [8.434, 9.558, 4.644], [4.125, 0.164, 3.748], [1.522, 5.346, 4.817], [1.047, 0.746, 4.477]], "In": [[9.064, 1.471, 2.457], [2.375, 9.897, 9.551], [5.811, 2.39, 6.099], [9.176, 3.575, 5.162], [10.03, 6.566, 10.632]], "O": [[5.67, 8.44, 8.976], [3.936, 2.721, 1.4], [7.643, 6.679, 7.209], [5.818, 4.536, 6.707], [1.575, 8.356, 2.091], [6.119, 4.807, 1.623], [3.59, 6.959, 2.578], [9.854, 4.319, 10.077], [1.11, 5.821, 0.687], [8.483, 3.349, 3.145], [2.77, 0.068, 0.62], [3.971, 2.425, 7.249], [0.705, 9.986, 8.225], [3.467, 6.463, 8.131], [7.963, 10.593, 3.206], [10.515, 5.063, 4.267], [10.58, 2.084, 4.163], [5.343, 0.667, 10.067], [2.022, 1.436, 9.119], [0.248, 6.583, 8.681], [0.677, 2.855, 1.262], [7.491, 2.989, 8.859], [9.733, 8.325, 3.685], [1.216, 9.681, 4.498], [9.62, 4.421, 7.043], [3.959, 9.12, 4.139], [5.22, 0.21, 2.25], [10.275, 7.943, 6.423], [7.504, 10.218, 0.408], [5.285, 3.143, 4.221], [2.158, 5.014, 6.474], [2.252, 4.295, 3.547], [5.928, 6.022, 9.355], [2.584, 1.17, 3.4], [10.163, 8.692, 0.422], [9.392, 10.412, 6.038], [9.8, 1.739, 8.019], [8.13, 2.264, 0.775], [7.868, 2.115, 5.907], [8.353, 7.497, 9.731], [8.747, 9.889, 8.486], [8.954, 5.86, 1.527], [6.28, 8.167, 2.617], [6.977, 8.84, 5.359], [10.723, 0.194, 2.223], [7.726, 5.394, 4.606], [6.516, 0.588, 7.596], [1.629, 1.096, 6.254], [3.077, 8.085, 10.28], [3.729, 10.191, 7.946], [1.905, 4.147, 9.203], [1.659, 7.18, 4.648], [4.665, 0.658, 5.395], [4.007, 5.927, 0.262], [4.718, 3.408, 9.705], [5.239, 6.66, 5.291]], "Zn": [[6.106, 4.271, 8.627], [4.071, 5.566, 6.484], [6.672, 4.053, 3.368], [3.624, 3.043, 3.359], [7.045, 1.577, 10.167], [5.373, 6.588, 1.906], [1.522, 1.155, 1.513], [8.334, 4.126, 1.093], [9.593, 6.325, 7.323], [0.522, 3.625, 3.007], [9.076, 6.167, 3.376]]}}, "structure_relaxed_by_dft": {"cubic_cell_side_angstrom": 10.734, "positions_angstrom": {"Al": [[6.697, 5.875, 5.921], [6.97, 7.226, 8.715], [9.994, 9.348, 7.383], [0.313, 8.235, 4.915], [2.644, 8.102, 3.509], [4.391, 6.988, 9.519]], "Ga": [[6.725, 9.844, 1.995], [10.68, 9.122, 2.122], [2.532, 6.948, 1.022], [3.38, 0.723, 6.682], [8.682, 9.261, 10.182], [8.279, 0.808, 7.173], [3.203, 2.824, 8.835], [5.576, 8.199, 4.389], [0.828, 4.09, 10.697], [9.196, 3.463, 8.537], [0.725, 1.073, 7.876], [1.78, 5.723, 8.157], [4.32, 0.989, 0.78], [4.684, 4.188, 0.587], [5.456, 10.204, 8.561], [8.425, 9.548, 4.63], [4.116, 0.17, 3.737], [1.519, 5.326, 4.805], [1.017, 0.748, 4.459]], "In": [[9.045, 1.491, 2.403], [2.349, 9.853, 9.552], [5.797, 2.367, 6.096], [9.158, 3.578, 5.13], [10.022, 6.573, 10.618]], "O": [[5.657, 8.411, 8.97], [3.888, 2.706, 1.397], [7.617, 6.647, 7.201], [5.805, 4.511, 6.683], [1.572, 8.295, 2.104], [6.132, 4.781, 1.608], [3.607, 6.925, 2.603], [9.808, 4.343, 10.051], [1.1, 5.783, 0.716], [8.469, 3.359, 3.107], [2.755, 0.03, 0.652], [3.95, 2.409, 7.223], [0.688, 9.946, 8.221], [3.482, 6.435, 8.121], [7.96, 10.591, 3.192], [10.479, 5.086, 4.247], [10.546, 2.109, 4.153], [5.312, 0.651, 10.031], [2.012, 1.414, 9.136], [0.264, 6.597, 8.67], [0.616, 2.82, 1.247], [7.466, 2.961, 8.787], [9.705, 8.294, 3.675], [1.204, 9.65, 4.461], [9.615, 4.409, 7.014], [3.954, 9.099, 4.127], [5.222, 0.22, 2.246], [10.223, 7.926, 6.4], [7.499, 10.222, 0.397], [5.279, 3.094, 4.204], [2.154, 4.967, 6.465], [2.235, 4.293, 3.505], [5.936, 6.004, 9.373], [2.573, 1.177, 3.403], [10.186, 8.712, 0.398], [9.396, 10.407, 6.01], [9.778, 1.735, 8.026], [8.115, 2.283, 0.728], [7.858, 2.125, 5.879], [8.356, 7.495, 9.701], [8.705, 9.885, 8.444], [8.911, 5.906, 1.519], [6.292, 8.139, 2.599], [6.971, 8.82, 5.35], [10.701, 0.206, 2.251], [7.704, 5.384, 4.59], [6.487, 0.592, 7.556], [1.609, 1.085, 6.238], [3.085, 8.058, 10.277], [3.693, 10.143, 7.935], [1.907, 4.129, 9.191], [1.675, 7.165, 4.674], [4.675, 0.631, 5.39], [4.006, 5.9, 0.273], [4.73, 3.378, 9.684], [5.22, 6.633, 5.28]], "Zn": [[6.102, 4.271, 8.608], [4.06, 5.54, 6.468], [6.651, 4.043, 3.369], [3.604, 3.038, 3.373], [7.013, 1.576, 10.118], [5.379, 6.568, 1.887], [1.529, 1.163, 1.518], [8.283, 4.157, 1.088], [9.577, 6.306, 7.313], [0.485, 3.655, 2.968], [9.032, 6.213, 3.369]]}}, "run_times": ["melt and quench on the learned potential PET-MAD-S 1.6 (with VASP's single points, to correct its pressure), 6 runs (97 to 104 atoms): 3,021 to 4,215 s each on 16 vCPUs (AMD EPYC).", "r²SCAN+rVV10 relaxation in VASP, 6 runs (97 to 104 atoms): 628 to 4,594 s each on 16 vCPUs (AMD EPYC, Intel Xeon).", "r²SCAN response to a field in VASP, 4 runs (97 to 104 atoms): 1,901 to 5,683 s each on 16 vCPUs (AMD EPYC, Intel Xeon).", "r²SCAN+rVV10 force constants in VASP, 4 runs (97 to 104 atoms): 1,554 to 2,408 s each on 16 vCPUs (AMD EPYC, Intel Xeon).", "r²SCAN+rVV10 elastic constants in VASP, 6 runs (97 to 104 atoms): 1,630 to 5,323 s each on 16 vCPUs (AMD EPYC, Intel Xeon).", "HSE06 levels in VASP, 4 runs (97 to 104 atoms): 337 to 433 s each on 16 vCPUs (AMD EPYC, Intel Xeon).", "r²SCAN optical spectrum in VASP, 4 runs (97 to 104 atoms): 1,195 to 2,348 s each on 16 vCPUs (AMD EPYC, Intel Xeon)."]}